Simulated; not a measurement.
{"formula": "Y4GaGe3", "space_group": "Pmm2", "property": "plasma frequency and Fermi velocity", "method": {"name": "r²SCAN", "program": "The DFT code and BoltzTraP2 26.3.1", "known_error": "In our tests on 28 metals, its plasma frequencies missed the measured ones by 13% in the median and were mostly too high, most of all in the magnets Fe and FeSn, at 1.7 and 2.6 times the measured."}, "notes": ["BoltzTraP2 interpolated the bands from 480 irreducible k-points. The sums over the Fermi surface are at 300 K, without spin–orbit coupling. The plasma frequency is Drude's, unscreened. All electrons are taken to have one mean free path λ, which isn't calculated. Correlations that make electrons heavier are left out."], "structure": {"cell": {"a": 3.962, "b": 4.316, "c": 10.753}, "sites": [["Y", "1a", 0, 0, 0], ["Y", "1b", 0, 0.5, 0.4989], ["Y", "1c", 0.5, 0, 0.2765], ["Y", "1d", 0.5, 0.5, 0.777], ["Ga", "1a", 0, 0, 0.7169], ["Ge", "1b", 0, 0.5, 0.2231], ["Ge", "1c", 0.5, 0, 0.5582], ["Ge", "1d", 0.5, 0.5, 0.0551]], "relaxed_in": "r²SCAN", "starting_structure": "a calculated one, made by putting other elements into a structure from the Materials Project or the Crystallography Open Database and relaxing it with the learned potential PET-OMat"}, "values": {"plasma_frequency_eV": 3.5, "rms_fermi_velocity_1e5_m_per_s": 4.59, "resistivity_times_mean_free_path_1e-16_ohm_m2": 19.0, "lowest_plasma_frequency_eV": 1.87, "highest_plasma_frequency_eV": 5.15, "resistivity_times_mean_free_path_along_best_axis_1e-16_ohm_m2": 8.65, "resistivity_times_mean_free_path_along_worst_axis_1e-16_ohm_m2": 67.7}, "ground_state": {"method": "r²SCAN", "program": "dft", "energy_above_hull_meV_per_atom": 10, "magnetic_order": "none"}, "notes_on_the_results": {"notes": ["The plasma frequency is 5.15 eV along a, 2.60 along c and 1.87 along b, with a root mean square of 3.50. On their own k-mesh, these sums have 0.51 states per eV and atom at the Fermi level.", "The resistivity times λ is 8.65 × 10⁻¹⁶ Ω m² along a, 36.6 along c and 67.7 along b, with a harmonic mean of 19.0."]}, "run_times": {"this_property": ["r²SCAN single point with band energies (8 atoms, 240 k-points, bands at 82 k-points): 29 s on 4 vCPUs (AMD EPYC).", "r²SCAN single point with band energies, 4 runs (8 atoms, 240 k-points): from 13 s (bands at 198 k-points) to 16 s (bands at 480 k-points) on 16 vCPUs (AMD EPYC), summing to 59 s.", "BoltzTraP2, band interpolation and Boltzmann transport, 3 runs (8 atoms, 5 bands): from 4 s (82 irreducible k-points) to 4 s (480 irreducible k-points) on 4 vCPUs (AMD EPYC), summing to 12 s.", "Together these used 18 vCPU-minutes."]}}